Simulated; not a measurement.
{"reaction": "ReF → Re + F", "what": "Loss of F from rhenium monofluoride as a radical, in the gas", "about": "Each species is calculated as one uncharged molecule in vacuum, in its lowest form found, whatever its form in a real solid, liquid or vapour. Molecules are chosen to fill series, and some have never been made.", "series": ["Loss of F from MF as a radical, in the gas", "Loss of X from ReX as a radical, in the gas", "Loss of F from ReFₙ as a radical, in the gas"], "method": {"program": "The DFT code, in Gaussian basis sets, with all electrons and scalar relativity (X2C).", "structures": "Shapes, conformers and spins were searched with the learned potential OrbMol-v2. The lowest few of each spin were then relaxed in PBE0-D3(BJ), which also gave the harmonic vibrations. That used x2c-TZVPPall on C and H, and the energies' basis on other atoms.", "energies": "Single points on those structures, each with a search for lower electronic states, in x2c-TZVPPall (quadruple zeta from K on) with added diffuse functions, and with no counterpoise correction. Open shells are unrestricted, and so is a singlet where that lowers it. Each species has the spin that is lowest in ωB97M-V, which is the main method. ωB97M(2) is a double hybrid. Its second-order term can fail badly for a partly filled d shell, above all in the first row.", "CCSD(T)": "On restricted Hartree–Fock orbitals, in x2c-TZVPPall, plus MP2's change on going to x2c-QZVPPall with added diffuse functions. Hf to Hg instead have cc-pwCVTZ-PP and cc-pwCVQZ-PP, with core potentials. The valence is correlated, with any shells just under it, and the rest is frozen. It isn't extrapolated to a complete basis.", "thermal_terms": "An ideal gas at 1 bar, of rigid rotors with PBE0-D3(BJ)'s unscaled harmonic vibrations. The entropy of modes under about 100 cm⁻¹ is damped by Grimme's formula. Only one conformer counts, so entropies and free energies of floppy molecules are rough. All the methods share these terms, and the spin–orbit shift.", "charges_and_bond_orders": "Intrinsic charges and spin populations come from the DFT code's own form of intrinsic atomic orbitals, and bond orders are Wiberg–Mayer indices in similar orbitals.", "spin_orbit_coupling": "Its shift is that of self-consistent two-component PBE0, in a triple-zeta basis with spin–orbit core potentials on heavy atoms. A light degenerate radical has its first-order lowering instead, and a free F, Cl or Br atom has its hydride's shift plus that lowering (an atom's from the DFT code's built-in PBE atom)."}, "check_against_measurements": "On 30 measured transition metals' bond enthalpies (nearly all to F, Cl or methyl, and none of them to Zr or Hf), ωB97M-V is off by a mean of 18 kJ/mol (4.8%), and passes the marks that were set beforehand. Its changes between like molecules are 23% off, and 47 of the 49 clear ones have the right sign. The other methods' mean errors are PBE0-D3(BJ) 3.7%, r²SCAN-D4 6.2%, ωB97M(2) 5.3%, CCSD(T) 3.8% on 25. CCSD(T)'s leaves out 1 case with a free Cu atom or opposed spins, withheld by a rule made after this check showed that such values can be far off.", "check_of_the_search": "Of 139 random reactions that were searched again, with 2.5 times the effort and other random starts, 0 of 263 species and 2 of 32 saddles came out over 4 kJ/mol lower. The largest fall in a barrier was 41 kJ/mol (13%). The reaction enthalpies moved by a mean of 0.1 kJ/mol (0.04%). That leaves out 1 whose repeat hadn't ended.", "doubts": ["Some of these results are doubtful; see the notes after them."], "products_less_reactants": {"enthalpy_at_298_K_kJ_per_mol": {"ωB97M-V": 405.9, "PBE0-D3(BJ)": 405.9, "r²SCAN-D4": 430.8, "ωB97M(2)": 407.9, "CCSD(T)": 391.4}, "agreement": "The 5 values agree on its sign. They span 39 kJ/mol, or 10% of ωB97M-V's.", "its_parts_kJ_per_mol": {"ωB97M-V electronic energy": 403.1, "spin–orbit shift": 3.3, "PBE0-D3(BJ) zero-point energy": -4.3, "heating to 298 K": 3.7}, "PBE0-D3(BJ)_entropy_at_298_K_J_per_mol_K": 95, "ωB97M-V_Gibbs_energy_at_1_bar_kJ_per_mol": {"298 K": 378, "500 K": 358, "700 K": 338}, "D3(BJ)_dispersion's_part_of_PBE0's_value_kJ_per_mol": 1.3}, "the_broken_bond_in_PBE0-D3(BJ)": {"ligand": "F", "distances_Å": {"Re–F": 1.828}, "bond_order": 0.93, "relaxed_force_constant_N_per_m": 518, "ligand's_intrinsic_charge_e": -0.47, "ligand's_Bader_charge_e": -0.62, "electronic_energy_to_part_the_unrelaxed_fragments_kJ_per_mol": 401, "their_relaxation_afterwards_kJ_per_mol": {"the rest": 0, "the ligand": 0}}, "ceilings_on_the_rate": {"method": "A rough ceiling, as no path was searched: the equilibrium constant, times the rate at which the two products would rejoin if every collision of hard spheres 5 Å across did so, and at most kT/h. A barrier to rejoining, a change of spin or the need to line up makes the real rate lower, perhaps by powers of ten. It's the forward rate alone, in the high-pressure limit, so a small molecule at a reactor's pressure can be far slower, and a surface far faster. The rates aren't checked against measurements, and an error of 10 kJ/mol changes one 8-fold at 300 °C. The methods share their entropies, whose error can be tenfold too, and isn't in the spread.", "200 °C": {"log10_of_the_rate_per_s": {"ωB97M-V": -29.8, "PBE0-D3(BJ)": -29.8, "r²SCAN-D4": -32.6, "ωB97M(2)": -30.1, "CCSD(T)": -28.2}, "spread_across_methods_in_powers_of_ten": 4.4, "in_ωB97M-V": {"set_by": "the products' parting", "ΔH_kJ_per_mol": 408, "log10_of_the_prefactor_of_exp(−ΔH/RT)_per_s": 15.2}}, "300 °C": {"log10_of_the_rate_per_s": {"ωB97M-V": -22.0, "PBE0-D3(BJ)": -22.0, "r²SCAN-D4": -24.3, "ωB97M(2)": -22.2, "CCSD(T)": -20.7}, "spread_across_methods_in_powers_of_ten": 3.6, "in_ωB97M-V": {"set_by": "the products' parting", "ΔH_kJ_per_mol": 408, "log10_of_the_prefactor_of_exp(−ΔH/RT)_per_s": 15.2}}, "400 °C": {"log10_of_the_rate_per_s": {"ωB97M-V": -16.5, "PBE0-D3(BJ)": -16.5, "r²SCAN-D4": -18.5, "ωB97M(2)": -16.7, "CCSD(T)": -15.4}, "spread_across_methods_in_powers_of_ten": 3.1, "in_ωB97M-V": {"set_by": "the products' parting", "ΔH_kJ_per_mol": 409, "log10_of_the_prefactor_of_exp(−ΔH/RT)_per_s": 15.2}}}, "species": [{"species": "ReF", "name": "rhenium monofluoride", "formula": "FRe", "spin": "quintet", "⟨S²⟩_in_ωB97M-V": 6.065, "spins_tried": ["singlet", "triplet", "quintet", "septet"], "electronic_energies_of_other_low_spins_over_this_one_kJ_per_mol": {"septet": {"ωB97M-V": 35.0, "PBE0-D3(BJ)": 1.3, "r²SCAN-D4": -8.0, "ωB97M(2)": 14.6}}, "starts_relaxed": {"by the learned potential": 44, "by DFT, until clearly higher": 4}, "in_PBE0-D3(BJ)": {"bonds_to_the_centre": [{"ligand": "F", "count": 1, "distances_Å": {"Re–F": 1.828}, "bond_order": 0.93, "relaxed_force_constant_N_per_m": 518, "ligand's_intrinsic_charge_e": -0.47}], "centre's_charge_e": {"intrinsic": 0.47, "Bader": 0.62}, "centre's_intrinsic_spin_population": 3.88, "dipole_moment_D": 2.28, "highest_filled_level_eV": -5.65, "orbital_gap_eV": 2.54, "zero_point_energy_kJ_per_mol": 4.3, "entropy_at_298_K_J_per_mol_K": 253, "strongest_harmonic_infrared_bands_[cm⁻¹,km/mol]": [[714, 83]], "atoms_Å": "Re 0.000 0.000 0.000; F -1.193 -1.363 -0.244"}}, {"species": "Re", "name": "rhenium atom", "formula": "Re", "spin": "sextet", "⟨S²⟩_in_ωB97M-V": 8.764, "spins_tried": ["doublet", "quartet", "sextet"], "in_PBE0-D3(BJ)": {"centre's_intrinsic_spin_population": 5.0, "dipole_moment_D": 0.0, "highest_filled_level_eV": -5.36, "orbital_gap_eV": 3.55, "zero_point_energy_kJ_per_mol": 0.0, "entropy_at_298_K_J_per_mol_K": 189, "atoms_Å": "Re 0.000 0.000 0.000"}}, {"species": "F", "name": "fluorine atom", "formula": "F", "smiles": "[F]", "spin": "doublet", "⟨S²⟩_in_ωB97M-V": 0.752}], "notes_on_the_results": {"doubts": ["The methods disagree on the spin of ReF: the septet is lower in r²SCAN-D4. Every value is for the quintet."]}, "run_times": ["search over shapes, conformers and spins, with the learned potential OrbMol-v2 (2 atoms): 14 s on 4 vCPUs (AMD EPYC).", "PBE0-D3(BJ) relaxations and vibrations, in the DFT code, 3 runs (1 to 2 atoms): 4 to 417 s each on 4 vCPUs (AMD EPYC).", "single points in four functionals, with PBE0's charges and bond orders, in the DFT code, 4 runs (1 to 2 atoms): 3 to 86 s each on 4 vCPUs (AMD EPYC).", "PBE0 single points without and with spin–orbit coupling, in the DFT code, 3 runs (1 to 2 atoms): 3 to 26 s each on 4 vCPUs (AMD EPYC).", "CCSD(T) in a triple-zeta basis, and MP2 in a quadruple-zeta one, in the DFT code, 3 runs (1 to 2 atoms): 4 to 52 s each on 4 vCPUs (AMD EPYC).", "PBE0-D3(BJ) single points of the two unrelaxed fragments, in the DFT code (1 atoms): 9 s on 4 vCPUs (AMD EPYC)."]}